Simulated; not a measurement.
{"fragment": "Cp", "formula": "C5H5", "covered_by": "O*, 12 in the cell, or 10.7 a nm²", "abbreviations": {"Cp": "cyclopentadienyl, C5H5"}, "face": "Mo(110)", "about": "Part of a network of reactions for the thermal atomic layer deposition of Mo on itself. The slab was cut from the crystal at rev-vdW-DF2's lattice (a = 3.149 Å), and is 6.7 Å thick, with its lowest 50% of atoms held. In rev-vdW-DF2's tests of this slab with Cl, CO and an adatom, a finer k-mesh than the energies' moved an energy of adsorption by up to 0.03 eV (1.5%), a wider cell (where the site was the same) by 0.02 eV (0.8%), and more held layers by 0.02 eV (0.9%), where the percentages are of those energies' mean size. ", "method": "Plane-wave PAW DFT in our DFT code. rev-vdW-DF2 made the structures and vibrations, from starts that learned potentials proposed, and r²SCAN+rVV10, optB88-vdW and RPBE are single points on those structures. optB88-vdW is close kin to rev-vdW-DF2, so their agreement shows little. RPBE has no dispersion, so it binds large fragments too weakly, to the slab and to each other. A star marks what is adsorbed. Energies are electronic, with no zero-point energy unless they say so. PET-MAD ran with D3 dispersion. The slab is Mo64, with its lowest 32 atoms held, in a cell of 1.12 nm² by 22.5 Å, with a dipole correction. Its k-mesh is 2×2 shifted for structures and 3×3 for energies, which are extrapolated from a Gaussian smearing of 0.2 eV. Each energy had a search for lower electronic states. rev-vdW-DF2's also tested for a magnet, and the other methods have spin only where it found one. In a bond or a structure the slab's atoms are marked (s) and the layer's (l), and z is from the slab's highest atom under the layer alone. Atoms count as bonded within 1.22 times the sum of their covalent radii plus 0.1 Å, and hollows of different stacking aren't told apart. Wavenumbers are with the slab held still, so by the reduced mass the stretch of a bond to one of its atoms is too low, by up to about half where that atom is much the lighter. The layer is held still too, so the stretch of a heavy atom's bond to one of its light atoms can be several times too low. The layer's copies are spectators, and whatever the equation names is added to them. Every structure has that same count, which stay whole on the slab but are arranged anew, and its energy is taken against the layer alone, as its own search arranged it, which needn't be the lowest way. What is added can squeeze the spectators into the rest of a small cell, which can cost more than on a wide face at this coverage. Only a metal atom that is added, bare or in a complex, may bond to spectators, and not if one of its ligands is their like. Any other bond to one counts as another species, and so as another step. Whether such a layer would form, or last at a process's temperature, isn't tested here.", "the_layer_alone_in_rev-vdW-DF2": {"copies_by_their_bonds": {"O to 3 Mo": 11, "O to 4 Mo": 1}}, "known_errors": ["Against 9 binding energies of H, O and small molecules on Ru, Rh and Ir, derived from measurements, the mean absolute error was 0.33 eV (29% of the mean size) in rev-vdW-DF2, 0.49 (43%) in r²SCAN+rVV10, 0.33 (29%) in optB88-vdW and 0.29 (25%) in RPBE. In rev-vdW-DF2, all of them were too strong. RPBE's error is mostly that of NH₃ and two alkanes, which it binds too weakly or not at all. In rev-vdW-DF2, 7 differences between them of over 0.2 eV (0.61 on average) were 25% off, and 100% had the right sign. So rev-vdW-DF2 missed our pass mark (0.2 eV and 25%, with differences under 50% off and 85% right in sign). Trends between faces are barely tested. No measured case had a halogen, a precursor or a large ligand, or was on Mo or a compound.", "That check is of clean faces. Among spectators only two values were checked, water's binding among O on Ru and CO's barrier to burning among O on Rh (with 0.44 of a layer, against the measured 0.5), and the mean absolute error was 0.18 eV (20% of the mean size) in rev-vdW-DF2, 0.33 (37%) in r²SCAN+rVV10, 0.18 (21%) in optB88-vdW and 0.27 (30%) in RPBE. These are too few for a pass.", "A lower arrangement may exist. A fragment that is no step's reactant has seldom had such a start.", "Of 161 random states and tops on covered faces, a search twice as long from another seed found one lower by over 0.1 eV for 29 (18%), by 1.12 eV at most, and only a higher one for 25. It found one for 1 of the 2 that had none.", "In 14 random cases with no spin in the narrower cells, VASP's r²SCAN+rVV10 gave the saddles' heights over their two ends within 0.008 eV of this program's on average (1.0% of their mean size), and 0.04 eV at worst."], "search": "The learned potential PET-MAD relaxed 72 starts, and then 32 changes to the lowest. Some were set aside, as it bonded to a spectator (2 starts). Another learned potential relaxed the lowest again. DFT relaxed 5 of the proposed structures.", "reaction": "5 CH4(g) → (Cp)* + 7.5 H2(g)", "its_energy_eV": {"covered": {"rev-vdW-DF2": 4.13, "r²SCAN+rVV10": 4.69, "optB88-vdW": 4.27, "RPBE": 6.28, "range": "2.15 eV, 44% of their mean size (0.56 eV without RPBE)", "signs": "agree"}, "clean": {"rev-vdW-DF2": 3.5, "r²SCAN+rVV10": 4.03, "optB88-vdW": 3.63, "RPBE": 5.33}}, "rise_from_the_clean_face_eV": {"rev-vdW-DF2": 0.63, "r²SCAN+rVV10": 0.66, "optB88-vdW": 0.64, "RPBE": 0.95, "range": "0.32 eV, 44% of their mean size (0.03 eV without RPBE)", "signs": "agree"}, "in_rev-vdW-DF2": {"bonded": "C to 1 Mo (×3); C to 2 Mo (×2)", "bonded_on_the_clean_face": "C to 2 Mo (×4); C to 1 Mo", "bonds_to_the_slab_Å": {"C1–Mo(s)": [2.33], "C3–Mo(s)": [2.45, 2.61], "C5–Mo(s)": [2.19], "C7–Mo(s)": [2.45, 2.6], "C9–Mo(s)": [2.33]}, "own_bonds_Å": {"C1–C3": 1.46, "C3–C5": 1.46, "C5–C7": 1.46, "C1–C9": 1.46, "C7–C9": 1.46}, "bader_charge_e": -0.53, "bader_charges_e": {"C1": -0.2, "C3": -0.21, "C5": -0.21, "C7": -0.21, "C9": -0.2}, "work_function_eV": {"the_layer_alone": 5.94, "with_it": 5.47}, "wavenumbers_cm-1": "133 152 157 216 242 342 568 573 693 749 757 800 805 903 908 926 940 978 1018 1031 1213 1240 1262 1306 1320 3074 3081 3087 3094 3102", "to_the_nearest_spectators_Å": ["H2–O(l) 2.35", "H10–O(l) 2.35", "C9–O(l) 2.69"], "structure_Å": "C1 0.00 0.00 2.03; H2 -0.29 0.94 2.51; C3 1.39 -0.44 1.99; H4 2.21 0.18 2.35; C5 1.42 -1.90 2.06; H6 2.19 -2.45 2.62; C7 0.03 -2.35 1.98; H8 -0.27 -3.33 2.35; C9 -0.85 -1.19 2.03; H10 -1.82 -1.23 2.51; Mo(s) 0.69 0.60 -0.12; Mo(s) 1.52 -1.97 -0.12; Mo(s) -1.19 -2.05 -0.12; O(l) -1.72 2.22 1.14; O(l) -3.51 -0.32 1.14; O(l) -2.67 -2.93 1.07"}, "run_times": ["a search for a fragment's layers with the learned potential PET-MAD (89 atoms): 1,288 s on 16 vCPUs (AMD EPYC).", "anneals by molecular dynamics, and relaxations with a learned potential, and not DFT (76 atoms): 125 s on one shared H100.", "relaxations with a learned potential, and not DFT, 2 runs (76 to 86 atoms): 1 to 2 s each on one shared H100.", "rev-vdW-DF2 relaxation of a slab in our DFT code, 10 runs (76 to 86 atoms): 40 to 271 s each on 16 vCPUs (AMD EPYC).", "rev-vdW-DF2 single point on a slab in our DFT code, with a search for lower electronic states, 4 runs (76 to 86 atoms): 17 to 582 s each on 16 vCPUs (AMD EPYC, Intel Xeon).", "a search for a fragment's poses with the learned potential PET-MAD (74 atoms): 273 s on 16 vCPUs (AMD EPYC).", "a search for a fragment's poses among spectators with the learned potential PET-MAD (86 atoms): 266 s on 16 vCPUs (AMD EPYC).", "r²SCAN+rVV10 single point on a slab in our DFT code, with a search for lower electronic states, 2 runs (76 to 86 atoms): 117 to 207 s each on 16 vCPUs (AMD EPYC).", "optB88-vdW single point on a slab in our DFT code, with a search for lower electronic states, 2 runs (76 to 86 atoms): 35 to 61 s each on 16 vCPUs (AMD EPYC).", "RPBE single point on a slab in our DFT code, with a search for lower electronic states, 2 runs (76 to 86 atoms): 31 to 46 s each on 16 vCPUs (AMD EPYC).", "rev-vdW-DF2 force constants of an adsorbate by finite differences in our DFT code, 2 runs (86 atoms): 686 to 2,188 s each on 16 vCPUs (Intel Xeon)."]}